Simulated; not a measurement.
{"formula": "La3NpO4Cl4", "space_group": "P4mm", "property": "orbital make-up of the electronic states", "method": {"name": "r²SCAN+U (U = 1 eV on Np), with Löwdin's projections of the states", "program": "dft", "known_error": "We haven't tested it with a U on an f shell, and without a U another choice of orbitals often changes a share by 10 to 60% of itself, and typically moves a centre by 0.1 eV, or by 0.3 for an early metal's d and 0.7 for a metal's p."}, "notes": ["The DFT code projects the states on free atoms' orbitals, made orthogonal by Löwdin's method, and our own script averages over energy, so counts and shares are approximate.", "A shell's centre is the mean energy of the middle 80% of its filled states, over all its element's atoms, and its marks are the means around their 10% and 90% points. Its count includes its share of the bonds, so a formally empty shell has one too.", "What a shell has below the lowest energy that is counted, as in the 2s bands of N, O and F, is left out, so its count can be short.", "Energies are from the valence-band top, and states are counted down to −12 eV. A shell may have gaps between its marks, so its centre is a mean and needn't be a level. Weight in a distant band can pull a mark far out, and the centre too.", "The U lowers the filled states of the shell that it acts on and raises the empty ones, so these figures depend on its size.", "In reality the 5f states of Np are much changed by spin–orbit coupling and by correlation, which are left out, so their figures are only a rough guide.", "The shares of the highest filled and the lowest empty state are means over any states that are degenerate with them. Those within 0.3 eV can differ, since a flatter band nearby can outweigh that state.", "The rest of the states lies in shells that aren't named, such as most elements' outer s, or in no orbital, as between the atoms. Most metals' empty p shells aren't projected on, so their neighbours' counts and shares take in part of that weight.", "The d shells of La and Np are wide enough to take in part of the neighbours' states, so their weight in the filled states can be too high.", "The f shell of La is empty in the free atom, so its count is mixed in from other states, and its weight in the filled states depends much on the projection.", "r²SCAN puts the empty f levels of La too low, so their share of the lowest empty states can be too high.", "The remaining notes are on the crystal's structure and ground state.", "The ground state's moments on neptunium are the spins alone, without the orbital moments that spin–orbit coupling brings. The real moments on neptunium, and their order, may be quite different, or they may vanish.", "With spin–orbit coupling a gap in r²SCAN+U is usually too narrow, so it needn't be nearer the real one than the gap without.", "r²SCAN+U can choose the wrong magnetic order, or give one to a crystal that really has none."], "caution": "The crystal's structure or ground state is in some doubt; see the notes after the results.", "structure": {"cell": {"a": 4.099, "c": 13.869}, "sites": [["La", "1a", 0, 0, 0], ["La", "1a", 0, 0, 0.4961], ["La", "1b", 0.5, 0.5, 0.6721], ["Np", "1b", 0.5, 0.5, 0.1747], ["O", "2c", 0.5, 0, 0.0877], ["O", "2c", 0.5, 0, 0.5841], ["Cl", "1a", 0, 0, 0.2682], ["Cl", "1a", 0, 0, 0.7697], ["Cl", "1b", 0.5, 0.5, 0.3982], ["Cl", "1b", 0.5, 0.5, 0.9028]], "relaxed_in": "r²SCAN+U (U = 1 eV on Np)", "starting_structure": "a calculated one, made by putting other elements into a structure from the Materials Project or the Crystallography Open Database and relaxing it with the learned potential PET-OMat"}, "values": {"filled_shells": {"La 5d": {"electrons_per_atom": 1.2, "centre_eV": -4.57, "lower_mark_eV": -5.7, "upper_mark_eV": -3.5}, "La 4f": {"electrons_per_atom": 0.2, "centre_eV": -3.64, "lower_mark_eV": -4.9, "upper_mark_eV": -2.9}, "Np 6d": {"electrons_per_atom": 1.2, "centre_eV": -4.64, "lower_mark_eV": -5.8, "upper_mark_eV": -2.9}, "Np 5f": {"electrons_per_atom": 4.2, "centre_eV": -0.38, "lower_mark_eV": -2.2, "upper_mark_eV": -0.1}, "O 2p": {"electrons_per_atom": 4.7, "centre_eV": -3.82, "lower_mark_eV": -5.0, "upper_mark_eV": -3.0}, "Cl 3p": {"electrons_per_atom": 5.4, "centre_eV": -4.55, "lower_mark_eV": -5.7, "upper_mark_eV": -3.3}}, "shares_within_0.3_eV_of_the_valence_band_top_percent": {"Np 5f": 89, "O 2p": 6, "Np 6d": 2, "Cl 3p": 1, "La 4f": 1, "La 5d": 1, "the rest": 1}, "shares_within_0.3_eV_of_the_conduction_band_bottom_percent": {"La 4f": 43, "La 5d": 35, "Np 5f": 8, "Np 6d": 4, "O 2p": 1, "the rest": 10}, "shares_of_the_highest_filled_state_percent": {"Np 5f": 85, "O 2p": 9, "Np 6d": 3, "La 4f": 1, "the rest": 1}, "shares_of_the_lowest_empty_state_percent": {"La 5d": 37, "La 4f": 35, "Np 5f": 9, "Np 6d": 7, "the rest": 12}, "other_spins_edge_below_the_valence_band_top_eV": 2.73, "other_spins_edge_above_the_conduction_band_bottom_eV": 0.02, "top_and_bottom_have_opposite_spins": false}, "ground_state": {"method": "r²SCAN+U", "program": "dft", "energy_above_hull_meV_per_atom": 2, "magnetic_order": "ferromagnetic", "kind_of_order_is_decided_in_this_method": false}, "notes_on_the_results": {"notes": ["The remaining notes are on the crystal's structure and ground state.", "The magnetic order is undecided, since the lowest states are too close to rank with confidence.", "An order of the f orbitals shifts atoms by up to 0.02 Å, which is averaged out in the structure that is given.", "The electrons with a U may settle in several states, and this is the lowest that a search found in this cell."]}, "run_times": {"this_property": ["r²SCAN+U single point with density of states (12 atoms, 108 k-points, 784-point k-mesh for the density of states, spin-polarised): 93 s on 16 vCPUs (AMD EPYC)."]}}